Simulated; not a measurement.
{"material": "A free film of polar orthorhombic (Pca2₁) Hf0.5Zr0.5O2 with (101) faces, 8 layers of cations thick, at its crystal's own lattice, with 1 × (NH3 taken up) on each face of the cell", "series": ["A free film of polar orthorhombic (Pca2₁) Hf0.5Zr0.5O2 with (101) faces, 8 layers of cations thick, at its crystal's own lattice, with both faces ended alike. What changes is the ending.", "A free film of a compound in the phase polar orthorhombic (Pca2₁) with (101) faces, 8 layers of cations thick, at its crystal's own lattice, with 1 × (NH3 taken up) on each face of the cell. What changes is the compound.", "A free film of Hf0.5Zr0.5O2 with faces that come from the fluorite cube's {110}, 8 layers of cations thick, at its crystal's own lattice, with 1 × (NH3 taken up) on each face of the cell. What changes is the phase and its face.", "A free film of polar orthorhombic (Pca2₁) Hf0.5Zr0.5O2 with (101) faces, 8 layers of cations thick, at its crystal's own lattice, with n × (NH3 taken up) on each face of the cell. What changes is the number n."], "method": "Plane-wave PAW DFT in VASP 6.6.1, with static nuclei and a 600 eV cutoff, on a neutral periodic film of Zr8Hf8O32H6N2 with 14 Å of vacuum and a dipole correction. It was cut from the crystal's r²SCAN+rVV10 structure (indexed on a cell of 5.248, 5.039 and 5.061 Å at 90.0°, 90.2° and 90.0°), with a face of 5.039 × 7.304 Å at 90.0°. Hf and Zr fill alternate planes, which cross the film. Energies are on a 2×1 k-mesh that is shifted off Γ. Levels are on a 2×2 one with Γ, which can miss a band's edge, and so are HSE06's energies, as differences from r²SCAN+rVV10's. One-shot HSE06 is HSE06's energy and levels on r²SCAN+rVV10's orbitals, without self-consistency. There is no vibrational energy, substrate or electrode. The learned potential PET-MAD, with an electrostatic term of ours, relaxed 973 arrangements of a face on 1 cut of the crystal, with the inside held, and then 48 whole films. It also relaxed 6 starts made from the forms that like films take at another thickness or strain, in a smaller cell or in a like compound, or from its own with Hf and Zr exchanged. With steps from PET-MAD, r²SCAN+rVV10 relaxed 4 structures, and this is the lowest that keeps the phase. The others ended +0.00, +0.12 and -0.41 eV from it. No larger cell was searched, and no other phase unless this film or a like one fell into it. Every atom was free, with no symmetry. The other functionals' values are single points on that structure and on its crystal's. By our own marks, a film keeps its phase if at most a twentieth of its middle layers' bonds break, as few are new, and as vectors they lie within 0.35 Å of the crystal's on average. A bond that moves by over 1.2 Å counts as broken.", "known_errors": ["r²SCAN+rVV10's adsorption energies of water, with no vibrations, against 10 heats measured on oxides' powders: 39% off on average (our mark is 25%), and 10 are too large in size; the changes between them are 59% off (mark 50%), and 26 of 33 go the right way. This missed our marks.", "r²SCAN+rVV10's adsorption energies of water and ammonia, with no vibrations, against 6 from thermal desorption off single faces of TiO2 and MgO: 24% off on average (our mark is 25%), and 5 are too large in size; the changes between them are 40% off (mark 50%), and 6 of 6 go the right way. This met our marks.", "r²SCAN+rVV10's surface energies with water, against 7 measured on powders: 62% off on average (our mark is 25%), and 0 are too large in size; the changes between them are 92% off (mark 50%), and 13 of 17 go the right way. This missed our marks.", "The crystals' ionisation energies in HSE06, one-shot or self-consistent, against 9 from photoemission on oxides and GaN: 7% off on average (our mark is 10%), and 3 are too large in size; the changes between them are 71% off (mark 50%), and 24 of 27 go the right way. This missed our marks.", "A search with twice the effort, from another seed, found a lower form, by over 0.02 J/m², in 3 of 34 films with an ending or moved ions that keep their phase. The largest gain was 0.09 J/m², or 8% of their mean surface energy.", "The records give the forms so found, but a film with no such start may have missed as much.", "With hydrogen on the faces, the levels depend on which of several nearly tied arrangements is lowest. In 33 of our first 94 watered films with several forms, those within 0.1 eV of each other differed by over 0.5 eV in the vacuum's step, and by up to 1.9 eV, or 30% of an ionisation energy.", "In PBEsol, Quantum ESPRESSO's energies for each area differ from VASP's by 1.1% on average, in 82 of our bare films.", "On average over the 306 of our bare Hf0.5Zr0.5O2 films that had both, one-shot HSE06 differs from self-consistent HSE06 by 0.2% in the energy for each area, +0.05 eV (+0.6%) in the ionisation energy and +0.13 eV (+2.4%) in the gap."], "doubts": ["Some of these results are doubtful; see the notes after them."], "thickness_at_the_crystal's_density_nm": 1.45, "r²SCAN+rVV10_phase": "Of the 81 bonds that its middle has as cut, it has broken 1, and it has made 1 new. As vectors they lie 0.23 Å from the crystal's. The coordination there is 6.5. So it keeps its phase. It is only metastable, as another film that was found lies 0.41 eV a cell (25 meV per cation) lower in r²SCAN+rVV10, at the same lattice. Of the 81 bonds that that one's middle has as cut, it has broken 16, and it has made 9 new. As vectors they lie 0.70 Å from the crystal's. The coordination there is 6.8. So it has left its phase, as it was cut. Of the compound's crystals that we calculated, each turned and strained to fit, the nearest to its middle is polar orthorhombic (Pca2₁), with the atoms a root-mean-square 0.12 Å off, and the next is tetragonal (P4₂/nmc), at 0.38 Å. So it may be the same phase turned or shifted.", "energies": {"about": "The film's energy over that of its crystal and the gases, for the area of its two faces, so it's their mean. The cell takes up 2 NH3, as free molecules at 0 K.", "excess_energy_J_per_m2": {"r²SCAN+rVV10": 1.444, "r²SCAN": 1.247, "PBEsol": 1.161, "LDA": 1.251, "one-shot HSE06": 1.129, "spread_as_percent_of_the_main_value": 22}, "the_compound's_usual_phase": "monoclinic (P2₁/c)", "the_film's_energy_over_that_phase's_crystal_and_the_gases_meV_per_cation": {"r²SCAN+rVV10": 453.3, "r²SCAN": 412.6, "PBEsol": 388.6, "LDA": 402.4, "one-shot HSE06": 390.4}, "its_own_crystal's_part_of_that_meV_per_cation": {"r²SCAN+rVV10": 38.7, "r²SCAN": 54.6, "PBEsol": 55.2, "LDA": 43.3, "one-shot HSE06": 66.1}, "coverage": "2.72 × (NH3 taken up) per nm²", "energy_of_the_change_from_the_bare_film_eV": {"for": "each (NH3 taken up)", "r²SCAN+rVV10": -1.753, "r²SCAN": -1.618, "PBEsol": -1.541, "LDA": -1.85, "one-shot HSE06": -1.547, "methods_agree_on_the_sign": "yes"}}, "r²SCAN+rVV10_stress": {"about": "The film's stress beyond its crystal's, as the mean of its two faces. It's positive where a face would shrink, and x is along the cell's first axis.", "excess_stress_N_per_m": {"xx": -2.93, "yy": 1.11, "xy": 0.5}}, "r²SCAN+rVV10_polarisation": {"the_crystal's_bound_charge_by_formal_charges": "0.87 e on each face of the cell (38 μC/cm²), positive on the bottom", "cations'_mean_shift_against_the_anions_along_x_y_and_the_normal_A": {"in_the_crystal": [0.0, -0.211, -0.197], "in_the_film's_middle": [-0.013, -0.153, -0.053]}, "about_that_shift": "The film's is the crystal's, plus the mean change in each middle cation's offset from the centre of the 8 anions that are its nearest in the unstrained crystal.", "that_shift_in_the_middle_along_the_crystal's_as_percent_of_it": 51}, "levels_eV": {"the_top's_vacuum_over_the_bottom's": {"r²SCAN+rVV10": 1.88, "r²SCAN": 1.89, "PBEsol": 1.7, "LDA": 1.69}, "about_the_edges": "Against the vacuum beside each face. The film's own edges are its last filled and first empty levels, wherever in the film they lie. The crystal's edges are those of the bulk, placed by the mean potential at the middle layers' cations, so they leave out surface states and confinement.", "the_film's_own_edges": {"r²SCAN+rVV10": {"top": {"ionisation_energy": 5.95, "electron_affinity": 3.39}, "bottom": {"ionisation_energy": 4.06, "electron_affinity": 1.5}, "gap": 2.56}, "one-shot HSE06": {"top": {"ionisation_energy": 6.57, "electron_affinity": 2.92}, "bottom": {"ionisation_energy": 4.68, "electron_affinity": 1.04}, "gap": 3.65}}, "the_crystal's_edges": {"r²SCAN+rVV10": {"top": {"ionisation_energy": 7.43, "electron_affinity": 2.93}, "bottom": {"ionisation_energy": 5.54, "electron_affinity": 1.04}, "gap": 4.5}, "one-shot HSE06": {"top": {"ionisation_energy": 8.18, "electron_affinity": 2.45}, "bottom": {"ionisation_energy": 6.29, "electron_affinity": 0.57}, "gap": 5.72}}, "change_in_the_crystal's_ionisation_energy_from_the_bare_film_as_the_faces'_mean": {"r²SCAN+rVV10": -0.18, "one-shot HSE06": -0.18, "methods_agree_on_the_sign": "yes"}}, "r²SCAN+rVV10_structure": {"about": "Coordinations are Hoppe's effective ones, with their weighted bond lengths. An anion's charge is Bader's, with its hydrogens'. A face's anions are those down to 1.2 Å under its outer layer of cations.", "space_group_within_0.05_A": "P1", "its_cut_leaves_two_like_faces": false, "the_crystal": {"coordination": 6.8, "bond_A": 2.139, "bader_charge_e": 2.67, "anions": ["4 O on 3 cations at 2.11 Å, -1.33 e", "4 O on 4 cations at 2.18 Å, -1.34 e"]}, "layers_of_cations_from_the_top": {"coordination": [5.6, 6.2, 6.5, 6.3, 6.5, 6.6, 6.4, 5.9], "bond_A": [2.095, 2.117, 2.131, 2.124, 2.126, 2.132, 2.121, 2.098], "bader_charge_e": [2.62, 2.66, 2.68, 2.67, 2.67, 2.67, 2.66, 2.62]}, "spacings_between_them_A": [1.684, 1.912, 1.825, 1.859, 1.787, 1.949, 1.492], "their_changes_from_the_crystal's_percent": [-7.4, 5.2, 0.4, 2.2, -1.7, 7.2, -17.9], "each_face's_anions_and_any_foreign_ones_inside": {"top": ["1 NH2 on 1 cation at 2.05 Å, -0.57 e", "4 O on 3 cations at 2.10 Å, -1.31 e", "1 OH on 1 cation at 1.95 Å, -0.65 e"], "bottom": ["1 NH2 on 1 cation at 2.10 Å, -0.62 e", "3 O on 3 cations at 2.12 Å, -1.31 e", "1 OH on 2 cations at 2.20 Å, -0.72 e"]}, "cell_A": [[5.039, 0.0, 0.0], [0.0, 7.304, 0.0], [0.0, 0.0, 31.9]], "fractional_positions": {"H": "0.8171 0.3088 0.7804; 0.0360 0.7566 0.7607; 0.8812 0.9571 0.7596; 0.9241 0.3083 0.2659; 0.9554 0.0021 0.2274; 0.1631 0.1712 0.2196", "O": "0.8035 0.2345 0.7558; 0.4680 0.4975 0.7016; 0.9492 0.5220 0.6896; 0.5333 0.0147 0.6884; 0.0419 0.2103 0.6613; 0.9453 0.8258 0.6397; 0.4445 0.7270 0.6376; 0.5114 0.2808 0.6336; 0.9672 0.4898 0.5985; 0.5390 0.9926 0.5839; 0.0576 0.0962 0.5788; 0.4995 0.5238 0.5727; 0.0446 0.7563 0.5434; 0.4737 0.2454 0.5254; 0.9494 0.3531 0.5192; 0.5221 0.7855 0.5187; 0.9555 0.0127 0.4843; 0.5254 0.5060 0.4682; 0.4697 0.0396 0.4621; 0.0496 0.6192 0.4618; 0.0481 0.2769 0.4279; 0.4615 0.7703 0.4114; 0.5345 0.2890 0.4048; 0.9385 0.8753 0.4037; 0.9940 0.5302 0.3623; 0.4953 0.5459 0.3542; 0.5214 0.0245 0.3530; 0.0372 0.1320 0.3466; 0.9995 0.8035 0.3086; 0.4251 0.2890 0.2988; 0.4806 0.7797 0.2939; 0.9062 0.4145 0.2849", "N": "0.8977 0.8328 0.7455; 0.0829 0.0890 0.2419", "Hf": "0.7187 0.2755 0.6968; 0.2324 0.4834 0.6473; 0.7421 0.7408 0.5864; 0.2602 0.0010 0.5279; 0.7344 0.2558 0.4699; 0.2713 0.5115 0.4142; 0.7254 0.7785 0.3541; 0.2590 0.0189 0.2993", "Zr": "0.7032 0.7413 0.6932; 0.2753 0.0081 0.6372; 0.7344 0.2702 0.5781; 0.2601 0.5302 0.5222; 0.7314 0.7884 0.4637; 0.2558 0.0456 0.4073; 0.7153 0.2948 0.3452; 0.2313 0.5601 0.3065"}}, "notes_on_the_results": {"doubts": ["By formal charges, the crystal's polarisation and any moved ions leave over 11 μC/cm² on each face. So its energy and stress include those of the field and the changed polarisation throughout it, and aren't its faces' own.", "The bare film that its change counts from is only metastable, 0.21 J/m² over one that has left the phase, in r²SCAN+rVV10.", "No barrier towards the lower film was calculated, so this one may only rest on a shoulder on the way there."]}, "run_times": ["a crystal's r²SCAN+rVV10 relaxation in VASP, with steps from PET-MAD, 5 runs (12 to 24 atoms): 246 to 776 s each on 16 vCPUs (AMD EPYC, Intel Xeon).", "a search of the faces with the learned potential PET-MAD, 5 runs (48 to 56 atoms): 270 to 535 s each on 16 vCPUs (AMD EPYC, Intel Xeon).", "a film's r²SCAN+rVV10 relaxation in VASP, with steps from PET-MAD, 9 runs (48 to 56 atoms): 386 to 1,364 s each on 16 vCPUs (AMD EPYC, Intel Xeon).", "relaxations with the learned potential PET-MAD, 6 runs (48 to 56 atoms): 37 to 107 s each on 8 vCPUs (AMD EPYC, Intel Xeon).", "a film's single points in VASP, in r²SCAN+rVV10, r²SCAN, PBEsol and the LDA, with Bader's charges by critic2, 2 runs (48 to 56 atoms): 932 to 1,227 s each on 16 vCPUs (AMD EPYC).", "a film's one-shot HSE06 single point in VASP, after one in r²SCAN+rVV10, 2 runs (48 to 56 atoms): 612 to 1,392 s each on 16 vCPUs (AMD EPYC, Intel Xeon).", "a crystal's single points in VASP, in r²SCAN+rVV10, r²SCAN, PBEsol and the LDA, with Bader's charges by critic2 (12 atoms): 143 s on 8 vCPUs (Intel Xeon).", "a crystal's one-shot HSE06 single point in VASP, after one in r²SCAN+rVV10, 3 runs (12 atoms): 174 to 288 s each on 8 vCPUs (AMD EPYC).", "a crystal's single points in VASP, in r²SCAN+rVV10, r²SCAN, PBEsol and the LDA, with Bader's charges by critic2, 2 runs (12 atoms): 169 to 322 s each on 16 vCPUs (AMD EPYC).", "a film's HSE06 single point in VASP, after one in r²SCAN+rVV10 (48 atoms): 5,408 s on 32 vCPUs (Intel Xeon).", "a crystal's HSE06 single point in VASP, after one in r²SCAN+rVV10 (12 atoms): 976 s on 32 vCPUs (AMD EPYC).", "a molecule's r²SCAN+rVV10 relaxation in VASP, and its single points in the other functionals (4 atoms): 344 s on 16 vCPUs (Intel Xeon)."]}